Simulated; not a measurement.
{"material": "A free film of monoclinic (P2₁/c) Hf0.5Zr0.5O2 with (111) faces, 6 layers of cations thick, at its crystal's own lattice, bare, doped with 1 × (1 Ge for Hf) in the cell", "series": ["A free film of Hf0.5Zr0.5O2, 6 layers of cations thick, with 4 in each, at its crystal's own lattice, doped with 1 × (1 Ge for Hf) in the cell. What changes is the phase and its face.", "A free film of a compound in the phase monoclinic (P2₁/c) with (111) faces, 6 layers of cations thick, at its crystal's own lattice, bare, doped with 1 × (1 Ge for the host's cation) in the cell. What changes is the compound.", "A free film of monoclinic (P2₁/c) Hf0.5Zr0.5O2 with (111) faces, 6 layers of cations thick, at its crystal's own lattice, bare, doped with 1 × (a dopant's neutral group) in the cell. What changes is the dopant."], "method": "Plane-wave PAW DFT in VASP 6.6.1, with static nuclei and a 600 eV cutoff, on a neutral periodic film of Zr12Hf11GeO48 with 14 Å of vacuum and a dipole correction. It was cut from the crystal's r²SCAN+rVV10 structure (indexed on a cell of 5.107, 5.209 and 5.268 Å at 90.0°, 99.2° and 90.0°), with a face of 7.295 × 7.409 Å at 115.0°. Hf and Zr fill alternate planes, which cross the film. Energies are on a 1×2 k-mesh that is shifted off Γ. Levels are on a 2×2 one with Γ, which can miss a band's edge, and so are HSE06's energies, as differences from r²SCAN+rVV10's. One-shot HSE06 is HSE06's energy and levels on r²SCAN+rVV10's orbitals, without self-consistency. There is no vibrational energy, substrate or electrode. The cell has 24 cation sites, 4 in each layer, so the dopants aren't dilute. At each depth the learned potential PET-MAD, with an electrostatic term of ours, searched their sites and surroundings, from the undoped film's r²SCAN+rVV10 structure. The dopants stay in the named layers of cations, or for an anion beside them, and anything that only balances their charge may lie about a layer further. The middle is only 2 layers under a face's, so it isn't the bulk. It is both central layers, which dopants may share, so the sign of the vacuum's step there can depend on which the search took. A dopant may also take a Zr's place, and that Zr then takes a nearby Hf's in its layer. r²SCAN+rVV10 relaxed the lowest few, with every atom free and steps from PET-MAD, and the other functionals' values are single points on the lowest that keeps the phase, or failing that the lowest. For the solution energy the undoped film takes up 1 cation of rutile GeO2 and gives off 1 cation of monoclinic HfO2. By our own mark, a doped film keeps its phase if the bonds of the half of its cations that lie furthest from the dopants are, as vectors, within 0.16 Å of the undoped film's on average.", "known_errors": ["r²SCAN+rVV10's segregation energies, against 4 estimated from annealed surfaces (Y in ZrO2 and Al2O3, Ca in MgO and Mg in Al2O3): 143% off on average (our mark is 50%), and 3 are too large in size; 4 of 4 have the right sign. This missed our marks. Their trends across dopants, and the solution energies, are unchecked.", "The crystals' ionisation energies in HSE06, one-shot or self-consistent, against 9 from photoemission on oxides and GaN: 7% off on average (our mark is 10%), and 3 are too large in size; the changes between them are 71% off (mark 50%), and 24 of 27 go the right way. This missed our marks.", "A search with twice the effort, from another seed, found a lower form, by over 0.05 eV a cell, in 3 of 35 of the dopants' depths that keep their phase. The largest gain was 1.05 eV a cell, or 70% of their mean solution energy.", "In PBEsol, Quantum ESPRESSO's energies for each area differ from VASP's by 1.1% on average, in 82 of our bare films.", "On average over the 306 of our bare Hf0.5Zr0.5O2 films that had both, one-shot HSE06 differs from self-consistent HSE06 by 0.2% in the energy for each area, +0.05 eV (+0.6%) in the ionisation energy and +0.13 eV (+2.4%) in the gap.", "A dopant's own empty level may be further off. One-shot gaps are wider than self-consistent ones by 10% in TiO2, 32% in CeO2, and within 5% of them in our other compounds that had both.", "A doped film often has several nearly tied forms, and which is lowest can change the vacuum's step by 1 eV, or as much as its whole size."], "doubts": ["Some of these results are doubtful; see the notes after them."], "thickness_at_the_crystal's_density_nm": 1.69, "segregation_energy_eV_per_Ge": {"about": "The film's energy with the dopants there, over that with them in its middle.", "in the top layer": {"r²SCAN+rVV10": -0.912, "r²SCAN": -0.918, "PBEsol": -0.906, "LDA": -0.937, "one-shot HSE06": -1.053, "methods_agree_on_the_sign": "yes"}, "in the second layer": {"r²SCAN+rVV10": -0.436, "r²SCAN": -0.437, "PBEsol": -0.414, "LDA": -0.428, "one-shot HSE06": -0.449, "methods_agree_on_the_sign": "yes"}}, "about_the_edges": "Against the vacuum beside each face. The film's own edges are its last filled and first empty levels, wherever in the film they lie.", "the_undoped_film's_own_edges_eV": {"r²SCAN+rVV10": {"top": {"ionisation_energy": 7.12, "electron_affinity": 2.91}, "bottom": {"ionisation_energy": 7.14, "electron_affinity": 2.93}, "gap": 4.21}, "one-shot HSE06": {"top": {"ionisation_energy": 7.87, "electron_affinity": 2.46}, "bottom": {"ionisation_energy": 7.89, "electron_affinity": 2.48}, "gap": 5.41}}, "about_the_sites": "Coordinations are Hoppe's effective ones, with their weighted bond lengths, and charges are Bader's.", "with_the_dopants": {"in the top layer": {"search": "PET-MAD relaxed 189 starts, of which 0 left the phase, and r²SCAN+rVV10 relaxed 6. Of PET-MAD's starts, 3 came from the forms that like dopants or hosts take. The others ended +0.21, +0.32, +0.32, +0.56 and +0.59 eV from this one.", "r²SCAN+rVV10_change_in_the_bonds_far_from_them_A": 0.01, "that_change_in_each_layer_from_the_top_A": [0.55, 0.12, 0.05, 0.02, 0.01, 0.0], "solution_energy_eV_per_Ge": {"r²SCAN+rVV10": 0.22, "r²SCAN": 0.183, "PBEsol": 0.125, "LDA": 0.181, "one-shot HSE06": 0.075, "methods_agree_on_the_sign": "yes"}, "change_from_the_undoped_film_in_the_top's_vacuum_over_the_bottom's_eV": {"r²SCAN+rVV10": 0.39, "r²SCAN": 0.4, "PBEsol": 0.37, "LDA": 0.37}, "the_film's_own_edges_eV": {"r²SCAN+rVV10": {"top": {"ionisation_energy": 7.42, "electron_affinity": 3.31}, "bottom": {"ionisation_energy": 7.04, "electron_affinity": 2.94}, "gap": 4.11}, "one-shot HSE06": {"top": {"ionisation_energy": 8.19, "electron_affinity": 2.86}, "bottom": {"ionisation_energy": 7.81, "electron_affinity": 2.48}, "gap": 5.33}}, "r²SCAN+rVV10_sites": [{"what": "Ge", "depth_under_the_top_layer_A": 0.03, "coordination": 3.8, "bond_A": 1.777, "bader_charge_e": 2.38}]}, "in the second layer": {"search": "PET-MAD relaxed 177 starts, of which 0 left the phase, and r²SCAN+rVV10 relaxed 2. Of PET-MAD's starts, 3 came from the forms that like dopants or hosts take. The others ended +0.02 eV from this one.", "r²SCAN+rVV10_change_in_the_bonds_far_from_them_A": 0.02, "that_change_in_each_layer_from_the_top_A": [0.17, 0.23, 0.1, 0.04, 0.01, 0.01], "solution_energy_eV_per_Ge": {"r²SCAN+rVV10": 0.696, "r²SCAN": 0.665, "PBEsol": 0.617, "LDA": 0.689, "one-shot HSE06": 0.679, "methods_agree_on_the_sign": "yes"}, "change_from_the_undoped_film_in_the_top's_vacuum_over_the_bottom's_eV": {"r²SCAN+rVV10": 0.14, "r²SCAN": 0.14, "PBEsol": 0.12, "LDA": 0.13}, "the_film's_own_edges_eV": {"r²SCAN+rVV10": {"top": {"ionisation_energy": 7.12, "electron_affinity": 3.02}, "bottom": {"ionisation_energy": 6.99, "electron_affinity": 2.9}, "gap": 4.09}, "one-shot HSE06": {"top": {"ionisation_energy": 7.86, "electron_affinity": 2.58}, "bottom": {"ionisation_energy": 7.74, "electron_affinity": 2.45}, "gap": 5.29}}, "r²SCAN+rVV10_sites": [{"what": "Ge", "depth_under_the_top_layer_A": 3.12, "coordination": 5.6, "bond_A": 1.912, "bader_charge_e": 2.51}]}, "in the middle": {"search": "PET-MAD relaxed 178 starts, of which 0 left the phase, and r²SCAN+rVV10 relaxed 3. Of PET-MAD's starts, 4 came from the forms that like dopants or hosts take. The others ended +0.00 and +0.03 eV from this one.", "r²SCAN+rVV10_change_in_the_bonds_far_from_them_A": 0.04, "that_change_in_each_layer_from_the_top_A": [0.05, 0.1, 0.23, 0.13, 0.04, 0.02], "solution_energy_eV_per_Ge": {"r²SCAN+rVV10": 1.132, "r²SCAN": 1.102, "PBEsol": 1.031, "LDA": 1.118, "one-shot HSE06": 1.128, "methods_agree_on_the_sign": "yes"}, "change_from_the_undoped_film_in_the_top's_vacuum_over_the_bottom's_eV": {"r²SCAN+rVV10": -0.21, "r²SCAN": -0.21, "PBEsol": -0.19, "LDA": -0.19}, "the_film's_own_edges_eV": {"r²SCAN+rVV10": {"top": {"ionisation_energy": 6.95, "electron_affinity": 2.99}, "bottom": {"ionisation_energy": 7.17, "electron_affinity": 3.21}, "gap": 3.96}, "one-shot HSE06": {"top": {"ionisation_energy": 7.69, "electron_affinity": 2.57}, "bottom": {"ionisation_energy": 7.92, "electron_affinity": 2.8}, "gap": 5.12}}, "r²SCAN+rVV10_sites": [{"what": "Ge", "depth_under_the_top_layer_A": 5.34, "coordination": 5.7, "bond_A": 1.931, "bader_charge_e": 2.5}]}}, "r²SCAN+rVV10_structure_with_the_dopants_in_the_top_layer": {"cell_A": [[7.295, 0.0, 0.0], [-3.13, 6.715, 0.0], [0.0, 0.0, 30.1]], "fractional_positions": {"O": "0.6147 0.6702 0.7674; 0.9808 0.5552 0.7665; 0.1797 0.2786 0.7648; 0.5337 0.1472 0.7621; 0.8018 0.9898 0.7193; 0.2052 0.8761 0.7180; 0.3269 0.5793 0.7089; 0.7236 0.5144 0.7009; 0.3502 0.2528 0.6818; 0.9768 0.3427 0.6803; 0.5179 0.9587 0.6685; 0.9368 0.8403 0.6599; 0.1614 0.6667 0.6272; 0.5667 0.5316 0.6210; 0.1135 0.1722 0.6155; 0.7603 0.2599 0.6092; 0.6966 0.9057 0.5903; 0.3374 0.0058 0.5836; 0.8845 0.6465 0.5725; 0.2901 0.5025 0.5676; 0.5268 0.3334 0.5343; 0.9292 0.1806 0.5280; 0.4768 0.8269 0.5208; 0.1306 0.9284 0.5123; 0.0533 0.5638 0.4962; 0.7021 0.6668 0.4883; 0.2513 0.3141 0.4801; 0.6535 0.1630 0.4747; 0.8917 0.9947 0.4402; 0.2925 0.8381 0.4343; 0.8385 0.4828 0.4258; 0.4939 0.5884 0.4179; 0.4163 0.2262 0.4025; 0.0670 0.3278 0.3943; 0.6140 0.9718 0.3866; 0.0163 0.8209 0.3808; 0.2500 0.6568 0.3459; 0.6549 0.5056 0.3393; 0.2030 0.1427 0.3325; 0.8491 0.2421 0.3252; 0.7964 0.8852 0.3083; 0.4342 0.9880 0.3037; 0.9721 0.6128 0.2871; 0.3698 0.4815 0.2865; 0.5980 0.3104 0.2502; 0.0228 0.1808 0.2433; 0.5750 0.8017 0.2419; 0.2250 0.9061 0.2326", "Hf": "0.4718 0.3715 0.7430; 0.2519 0.9822 0.6527; 0.8137 0.0505 0.6501; 0.6108 0.6478 0.5558; 0.1745 0.7169 0.5540; 0.9745 0.3049 0.4624; 0.5383 0.3766 0.4600; 0.3383 0.9664 0.3698; 0.9002 0.0343 0.3661; 0.6881 0.6108 0.2755; 0.2830 0.7224 0.2733", "Ge": "0.0813 0.4218 0.7363", "Zr": "0.5016 0.8871 0.7362; 0.8989 0.7658 0.7334; 0.2833 0.4568 0.6419; 0.8394 0.5268 0.6384; 0.6429 0.1167 0.5496; 0.2046 0.1881 0.5463; 0.0047 0.7753 0.4546; 0.5689 0.8483 0.4521; 0.3631 0.4366 0.3605; 0.9313 0.5075 0.3566; 0.7469 0.0976 0.2659; 0.2824 0.1570 0.2638"}}, "notes_on_the_results": {"doubts": ["With the host's own atoms put back, the film with the dopants in the top layer relaxes in PET-MAD to 0.49 eV over the undoped film, so its values probably include a lasting rearrangement of the host."]}, "run_times": ["a crystal's r²SCAN+rVV10 relaxation in VASP, with steps from PET-MAD, 2 runs (12 atoms): 255 to 473 s each on 16 vCPUs (AMD EPYC).", "a search of the faces with the learned potential PET-MAD, 2 runs (72 atoms): 347 to 479 s each on 16 vCPUs (AMD EPYC, Intel Xeon).", "a film's r²SCAN+rVV10 relaxation in VASP, with steps from PET-MAD, 14 runs (72 atoms): 765 to 4,479 s each on 16 vCPUs (AMD EPYC, Intel Xeon).", "a search of the dopants' sites with the learned potential PET-MAD, 6 runs (72 atoms): 123 to 308 s each on 32 vCPUs (AMD EPYC, Intel Xeon).", "a search of the dopants' sites with the learned potential PET-MAD, 4 runs (72 atoms): 20 to 98 s each on 8 vCPUs (AMD EPYC, Intel Xeon).", "a film's single points in VASP, in r²SCAN+rVV10, r²SCAN, PBEsol and the LDA, with Bader's charges by critic2, 4 runs (72 atoms): 1,744 to 2,420 s each on 16 vCPUs (AMD EPYC, Intel Xeon).", "a film's one-shot HSE06 single point in VASP, after one in r²SCAN+rVV10, 4 runs (72 atoms): 1,152 to 1,328 s each on 32 vCPUs (AMD EPYC, Intel Xeon).", "a crystal's single points in VASP, in r²SCAN+rVV10, r²SCAN, PBEsol and the LDA, with Bader's charges by critic2, 2 runs (6 to 12 atoms): 253 to 268 s each on 8 vCPUs (AMD EPYC).", "a crystal's one-shot HSE06 single point in VASP, after one in r²SCAN+rVV10, 3 runs (6 to 12 atoms): 135 to 269 s each on 8 vCPUs (AMD EPYC).", "a crystal's r²SCAN+rVV10 relaxation in VASP, with steps from PET-MAD (6 atoms): 334 s on 8 vCPUs (AMD EPYC).", "a crystal's single points in VASP, in r²SCAN+rVV10, r²SCAN, PBEsol and the LDA, with Bader's charges by critic2 (12 atoms): 176 s on 16 vCPUs (AMD EPYC)."]}